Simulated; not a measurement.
{"fragment": "SiH3CH3", "formula": "SiCH6", "face": "IrSi(011)", "about": "Part of a network of reactions for the thermal atomic layer deposition of IrSi on itself. The slab was cut from the crystal at rev-vdW-DF2's lattice (a = 5.556, b = 3.295, c = 6.265 Å), and is 7.4 Å thick, with its lowest 50% of atoms held and Si outermost. In rev-vdW-DF2 it had the lowest surface energy, by only 1 to 3%, of 38 endings of 9 low-index faces that aren't polar, each in its smallest cell, at chemical potentials midway between those of the film's equilibria with its two neighbouring solids. In rev-vdW-DF2's tests of this slab with Cl, CO and an adatom, a finer k-mesh than the energies' moved an energy of adsorption by up to 0.03 eV (1.6%), and more held layers by 0.07 eV (4.1%), where the percentages are of those energies' mean size.", "method": "Plane-wave PAW DFT. rev-vdW-DF2 made the structures and vibrations, from starts that learned potentials proposed, and r²SCAN+rVV10, optB88-vdW and RPBE are single points on those structures. optB88-vdW is close kin to rev-vdW-DF2, so their agreement shows little, and RPBE has no dispersion, so it binds large fragments too weakly. A star marks what is adsorbed. Each fragment is alone in its cell on a clean face, where a film that grows is crowded and rough. Energies are electronic, with no zero-point energy unless they say so. The slab is Ir48Si48, with its lowest 48 atoms held, in a cell of 1.57 nm² by 25 Å, with a dipole correction. Its k-mesh is 2×2 shifted for structures and 2×2 shifted for energies, which are extrapolated from a Gaussian smearing of 0.2 eV. Each energy had a search for lower electronic states. rev-vdW-DF2's also tested for a magnet, and the other methods have spin only where it found one. Free molecules and solids were relaxed in rev-vdW-DF2 too, in cells and meshes of their own, and each method has one cutoff for them and the slab. Atoms count as bonded within 1.22 times the sum of their covalent radii plus 0.1 Å, and hollows of different stacking aren't told apart. Wavenumbers are with the slab held still, so by the reduced mass the stretch of a bond to one of its atoms is too low, by up to about half where that atom is much the lighter.", "search": "The learned potential PET-MAD relaxed 40 starts, which were made by bringing the free molecule down onto the face, so a form that lies behind a barrier isn't among them. It then tried 16 changes to the lowest. Another learned potential relaxed 96 more starts. DFT relaxed 5 of the proposed structures.", "known_errors": ["Against 9 binding energies of H, O and small molecules on Ru, Rh and Ir, derived from measurements, the mean absolute error was 0.33 eV (29% of the mean size) in rev-vdW-DF2, 0.49 (43%) in r²SCAN+rVV10, 0.33 (29%) in optB88-vdW and 0.29 (25%) in RPBE. In rev-vdW-DF2, all of them were too strong. RPBE's error is mostly that of NH₃ and two alkanes, which it binds too weakly or not at all. In rev-vdW-DF2, 7 differences between them of over 0.2 eV (0.61 on average) were 25% off, and 100% had the right sign. So rev-vdW-DF2 missed our pass mark (0.2 eV and 25%, with differences under 50% off and 85% right in sign). Trends between faces are barely tested. No measured case had a halogen, a precursor or a large ligand, or was on Mo or a compound.", "A random 75 early fragments were searched again, about three times as hard and from another seed. In rev-vdW-DF2 that found a state over 0.1 eV lower (3% of a mean formation energy) in 6 of them, by at most 0.8 eV. The larger ones among them had had about 50 to 65 starts on PET-MAD, where later ones have 112."], "first_starts_that_became_something_else_on_PET-MAD": {"SiH2CH3* + H*": 8}, "adsorption_energy_eV": {"reaction": "SiH3CH3(g) → SiH3CH3*", "rev-vdW-DF2": -0.39, "r²SCAN+rVV10": -0.49, "optB88-vdW": -0.41, "RPBE": 0.14, "range": "0.63 eV, 176% of their mean size (0.10 eV without RPBE)", "signs": "differ, but only by RPBE's"}, "formation_energy_eV": {"reaction": "CH4(g) + SiH4(g) → SiH3CH3* + H2(g)", "rev-vdW-DF2": -0.14, "r²SCAN+rVV10": -0.23, "optB88-vdW": -0.17, "RPBE": 0.46, "range": "0.69 eV, 276% of their mean size (0.09 eV without RPBE)", "signs": "differ, but only by RPBE's"}, "desorption": {"about": "Whole, by detailed balance with an ideal gas, assuming that every collision sticks with no barrier, on 15 sites a nm². It may react sooner. The adsorbate's atoms vibrate harmonically on a rigid slab, with imaginary modes and those under 50 cm⁻¹ raised to that, which understates the entropy of what is loosely bound.", "°C": [200, 300, 400], "rev-vdW-DF2_zero_point_change_on_adsorbing_eV": 0.01, "free_energy_of_adsorption_at_10_Pa_eV": {"rev-vdW-DF2": [0.7, 0.92, 1.13], "r²SCAN+rVV10": [0.59, 0.81, 1.02], "optB88-vdW": [0.68, 0.89, 1.11]}, "log10_rate_constant_per_s": {"rev-vdW-DF2": [11.5, 12.1, 12.4], "r²SCAN+rVV10": [10.4, 11.2, 11.7], "optB88-vdW": [11.3, 11.9, 12.3], "range": [1.1, 0.9, 0.7]}, "unbound_at_this_structure_or_too_weakly_bound_for_a_rate_in": ["RPBE"]}, "in_rev-vdW-DF2": {"bonded": "no bond to the slab", "bonds_to_the_slab_Å": "none, and the nearest contact is 1.95 Å", "own_bonds_Å": {"C1–H2": 1.1, "C1–H3": 1.1, "C1–H4": 1.1, "C1–Si5": 1.86, "Si5–H6": 1.49, "Si5–H7": 1.54, "Si5–H8": 1.49}, "bader_charge_e": 0.02, "bader_charges_e": {"C1": -0.76, "H2": 0.03, "H3": 0.04, "H4": 0.02, "Si5": 2.63, "H6": -0.65, "H7": -0.66, "H8": -0.65}, "work_function_eV": {"clean": 4.95, "with_it": 4.55}, "largest_move_of_a_slab_atom_Å": 0.04, "wavenumbers_cm-1": "32 41 61 82 130 152 279 502 514 692 822 843 866 915 924 1240 1392 1399 1819 2159 2176 2932 3010 3015", "poses_and_their_eV_above_it_on_the_structures_mesh": [["no bond to the slab", 0.0], ["no bond to the slab", 0.02]], "structure_Å": "C1 0.00 0.00 2.89; H2 0.71 0.79 2.60; H3 -0.02 -0.74 2.07; H4 0.37 -0.49 3.80; Si5 -1.70 0.69 3.19; H6 -1.75 1.67 4.31; H7 -2.15 1.51 1.95; H8 -2.76 -0.35 3.35"}, "run_times": ["a search for a fragment's poses with the learned potential PET-MAD (104 atoms): 305 s on 16 vCPUs (AMD EPYC).", "relaxations with a learned potential, and not DFT (104 atoms): 20 s on one shared H100.", "rev-vdW-DF2 relaxation of a slab, 6 runs (96 to 104 atoms): 55 to 606 s each on 16 vCPUs (AMD EPYC, Intel Xeon).", "rev-vdW-DF2 single point on a slab, with a search for lower electronic states, 3 runs (96 to 104 atoms): 29 to 277 s each on 16 vCPUs (AMD EPYC).", "r²SCAN+rVV10 single point on a slab, with a search for lower electronic states, 2 runs (96 to 104 atoms): 116 to 183 s each on 16 vCPUs (AMD EPYC).", "optB88-vdW single point on a slab, with a search for lower electronic states, 2 runs (96 to 104 atoms): 31 to 43 s each on 16 vCPUs (AMD EPYC).", "RPBE single point on a slab, with a search for lower electronic states, 2 runs (96 to 104 atoms): 21 to 32 s each on 16 vCPUs (AMD EPYC).", "rev-vdW-DF2 force constants of an adsorbate by finite differences in the DFT code, 2 runs (104 atoms): 1,127 to 1,344 s each on 16 vCPUs (Intel Xeon)."]}